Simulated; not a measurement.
{"formula": "RbAgLa2Br8", "space_group": "P2/m", "property": "effective masses", "method": {"name": "r²SCAN+rVV10 without spin–orbit coupling or phonons, as the bare bands' conductivity masses, averaged over each edge's carriers at 300 K", "program": "The DFT code and BoltzTraP2 26.3.1"}, "notes": ["A carrier's mass is the harmonic mean over directions.", "The distance to the next band is the least at one k-point, among the states within 0.1 eV of the edge.", "A density-of-states mass gives the effective density of states at 300 K, and can lie under the conductivity mass where a band isn't parabolic.", "Values are capped at 50 mₑ. A heavier mass is only rough, and the interpolation's noise can make it far too light.", "Coordinates of k are in the reciprocal axes of the conventional cell.", "The remaining notes are on the crystal's structure and ground state.", "r²SCAN+rVV10 puts Cu's and Ag's filled d levels too high, so such a compound's gap is typically 1 to 2 eV too narrow, and can close."], "caution": "Some of these results are doubtful; see the notes after them.", "values": {"electron_mass_mₑ": 26, "electron_masses_by_direction_mₑ": {"along b": 17, "at 4° from [10−1]": 21, "at 4° from [101]": "over 50"}, "electron_density_of_states_mass_mₑ": 13, "effective_density_of_conduction_states_at_300_K_per_cm3": 1.1e+21, "conduction_bottom_at": "zone-boundary point k = (0.5, 0.5, −0.5)", "distance_to_the_next_conduction_band_eV": 0.08, "hole_mass_mₑ": 2.1, "hole_masses_by_direction_mₑ": {"at 3° from [101]": 0.74, "at 3° from [10−1]": 18, "along b": "over 50"}, "hole_density_of_states_mass_mₑ": 5.1, "effective_density_of_valence_states_at_300_K_per_cm3": 2.9e+20, "valence_top_at": "Γ", "distance_to_the_next_valence_band_eV": 0.64}, "structure": {"cell": {"a": 6.906, "b": 9.128, "c": 6.931, "beta": 93.95}, "sites": [["Rb", "1a", 0, 0, 0], ["Ag", "1b", 0, 0.5, 0], ["La", "2l", 0.5, 0.2594, 0.5], ["Br", "2m", 0.2648, 0, 0.6148], ["Br", "2n", 0.2565, 0.5, 0.6444], ["Br", "4o", 0.2602, 0.2851, 0.1444]], "relaxed_in": "r²SCAN+rVV10", "starting_structure": "a calculated one from the Alexandria database"}, "ground_state": {"method": "r²SCAN+rVV10", "program": "dft", "energy_above_hull_meV_per_atom": 119, "magnetic_order": "none"}, "notes_on_the_results": {"notes": ["Electrons, whose edge lies at the zone-boundary point k = (0.5, 0.5, −0.5): 17.3 mₑ along b, 20.6 at 4° from [10−1] and 100 at 4° from [101], with a harmonic mean of 25.8. Their density-of-states mass, with all bands and valleys, is 12.6 mₑ. At the edge's own wavevector, the next band lies 0.14 eV higher. Among the states within 0.1 eV of the edge, that vertical distance falls to about 0.08 eV.", "Holes, whose edge lies at Γ: 0.74 mₑ at 3° from [101], 17.9 at 3° from [10−1] and 130 along b, with a harmonic mean of 2.11. Their density-of-states mass, with all bands and valleys, is 5.09 mₑ. At the edge's own wavevector, the next band lies 1.01 eV lower. Among the states within 0.1 eV of the edge, that vertical distance falls to about 0.64 eV.", "HSE06 puts the conduction bottom at Γ, so the electrons' masses may differ from these."], "on_the_method": {"known_error": "We have no test on bands as narrow as its electrons', whose masses depend strongly on the functional, and whose real carriers often hop as small polarons, while in our tests the holes' masses of nine semiconductors were 13% off HSE06's."}}, "run_times": {"this_property": ["r²SCAN+rVV10 single point with band energies, 5 runs (12 atoms, 24 k-points): from 11 s (bands at 44 k-points) to 39 s (bands at 320 k-points) on 16 vCPUs (Intel Xeon), summing to 1.9 min.", "BoltzTraP2, band interpolation and Boltzmann transport (12 atoms, 16 bands, 553 irreducible k-points): 6 s on 4 vCPUs (Intel Xeon).", "Together these used 30 vCPU-minutes."]}}